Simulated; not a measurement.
{"formula": "LiY6Al5", "space_group": "Cmmm", "property": "relaxed structure and formation energy", "method": {"name": "r²SCAN", "program": "dft", "known_error": "On alloys and other crystals with few anions or none in our tests, it missed measured formation enthalpies by 0.05 eV per atom and volumes by 1.5% on average. Its competing phases and elements may have used any of our builds. Put on one zero, their energies agreed within 0.13 meV per atom in nine of ten, but about one magnetic run in fifty ended in another state."}, "notes": ["A learned potential took the relaxation's first steps, and DFT finished it. No distortion of lower symmetry was looked for, except any that an order of spins or orbitals brings, so the crystal may be unstable against one.", "The hull is built from a list of measured and predicted phases of these elements, in the same method. Most of those were relaxed by a learned potential and then loosely by DFT, which in a few left the potential's cell as it was.", "In our tests the cohesive energies of 22 transition metals missed by 0.4 eV per atom on average, and a compound carries its elements' errors in proportion.", "The states at the Fermi level are averaged over about 0.1 eV.", "A label such as Y1 counts that element's sites, in the structure's order.", "The formation energy is relative to bcc Li, hcp Y (ferromagnetic in r²SCAN, unlike the real metal; the moments lower that metal by about 40 meV per Y atom) and fcc Al.", "Our list of phases has no other structure of this formula, so none was compared."], "structure": {"cell": {"a": 5.129, "b": 15.409, "c": 7.19}, "sites": [["Li", "2a", 0, 0, 0], ["Y", "4l", 0, 0.5, 0.252], ["Y", "8n", 0, 0.1679, 0.2486], ["Al", "2d", 0, 0, 0.5], ["Al", "4i", 0, 0.3397, 0], ["Al", "4j", 0, 0.3338, 0.5]], "relaxed_in": "r²SCAN", "before_relaxation": {"source": "a calculated one from the Alexandria database", "space_group": "Cmmm", "cell": {"a": 5.137, "b": 15.434, "c": 7.182}, "sites": [["Li", "2a", 0, 0, 0], ["Y", "4l", 0, 0.5, 0.2516], ["Y", "8n", 0, 0.1677, 0.2488], ["Al", "2d", 0, 0, 0.5], ["Al", "4i", 0, 0.3396, 0], ["Al", "4j", 0, 0.3339, 0.5]]}}, "values": {"formation_energy_eV_per_atom": -0.405, "energy_above_hull_meV_per_atom": 4, "cohesive_energy_eV_per_atom": 4.09, "band_gap_eV": 0.0, "states_at_fermi_level_per_eV_per_atom": 0.4, "unenhanced_sommerfeld_coefficient_mJ_per_K2_per_mol_of_atoms": 0.95, "density_g_per_cm3": 3.95, "volume_Å3_per_atom": 23.68, "magnetic_order": "none", "dimensions_of_bonding": 3, "is_polar": false, "nearest_neighbours_Å": {"Y–Al": 3.06, "Li–Y": 3.14}, "neighbours": {"Li": "8 Y at 3.14 Å", "Y1": "6 Al (2 at 3.06 and 4 at 3.12 Å), 2 Li at 3.14 Å and 6 Y (1 at 3.57, 1 at 3.62 and 4 at 3.64 Å)", "Y2": "7 Al at 3.13 to 3.19 Å, 1 Li at 3.14 Å and 6 Y at 3.57 to 3.64 Å", "Al1": "8 Y (4 at 3.12 and 4 at 3.16 Å)", "Al2": "8 Y (2 at 3.06, 4 at 3.13 and 2 at 3.19 Å)", "Al3": "8 Y (2 at 3.12, 2 at 3.13 and 4 at 3.14 Å)"}, "shortest_distances_of_other_pairs_Å": {"Li–Al": 3.56, "Al–Al": 3.6}, "lowest_mixture_of_other_formulas": [{"formula": "LiY4Al3", "space_group": "I4/mmm", "share_of_atoms": 0.667, "formation_energy_eV_per_atom": -0.374, "structure_is_from": "Alexandria"}, {"formula": "YAl", "space_group": "Pbcm", "share_of_atoms": 0.333, "formation_energy_eV_per_atom": -0.479, "structure_is_by_analogy": true}], "energy_above_that_mixture_meV_per_atom": 4}, "notes_on_the_results": {"notes": ["The relaxed crystal is itself among the listed phases, one from Alexandria.", "No lower state came from starting with parallel spins."]}, "run_times": {"relaxation_and_ground_state": ["The learned potential PET-MAD, first guess at the structure, which DFT may not use (12 atoms): 11 s on 4 vCPUs (AMD EPYC).", "r²SCAN single point, 2 runs (12 atoms): 16 s (144 k-points, light settings) and 26 s (48 k-points, spin-polarised) on 4 vCPUs (Intel Xeon).", "r²SCAN single point, 3 runs (12 atoms): from 8 s to 16 s (both of those: 144 k-points, spin-polarised, light settings) on 16 vCPUs (Intel Xeon), summing to 35 s.", "r²SCAN relaxation (12 atoms, 144 k-points, 5 steps): 11 s on 16 vCPUs (Intel Xeon).", "r²SCAN single point with band energies (12 atoms, 160 k-points, bands at 152 k-points): 14 s on 16 vCPUs (Intel Xeon).", "Together these used 20 vCPU-minutes."]}}